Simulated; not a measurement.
{"formula": "LiCeSi2", "space_group": "Pnma", "property": "relaxed structure and formation energy", "method": {"name": "r²SCAN", "program": "dft", "known_error": "On alloys and other crystals with few anions or none in our tests, it missed measured formation enthalpies by 0.05 eV per atom and volumes by 1.5% on average."}, "notes": ["A learned potential took the relaxation's first steps, and DFT finished it. No distortion of lower symmetry was looked for, except any that an order of spins or orbitals brings, so the crystal may be unstable against one.", "The hull is built from a list of measured and predicted phases of these elements, in the same method. Most of those were relaxed by a learned potential and then loosely by DFT, which in a few left the potential's cell as it was.", "The states at the Fermi level are averaged over about 0.1 eV.", "A label such as Si1 counts that element's sites, in the structure's order.", "The formation energy is relative to bcc Li, fcc Ce and diamond Si.", "Our list of phases has no other structure of this formula, so none was compared.", "r²SCAN leaves the 4f electron of trivalent Ce at the Fermi level, which can make an insulator a metal. A partly filled 4f shell has several states in r²SCAN, and a calculation can end in one that is up to 0.1 eV per atom above the lowest.", "r²SCAN can give a metal moments that are too large, or that the real one lacks, and can choose the wrong order.", "The moment on Ce is the spin alone, without the orbital moment, which opposes the spin and is usually larger."], "values": {"formation_energy_eV_per_atom": -0.626, "energy_above_hull_meV_per_atom": 0, "cohesive_energy_eV_per_atom": 4.35, "band_gap_eV": 0.0, "states_at_fermi_level_per_eV_per_atom": 0.41, "unenhanced_sommerfeld_coefficient_mJ_per_K2_per_mol_of_atoms": 0.98, "density_g_per_cm3": 4.21, "volume_Å3_per_atom": 20.04, "magnetic_order": "antiferromagnetic", "kind_of_order_is_decided_in_this_method": true, "net_moment_μB_per_formula_unit": 0.0, "dimensions_of_bonding": 3, "is_polar": false, "nearest_neighbours_Å": {"Si–Si": 2.38, "Li–Si": 2.61, "Ce–Si": 3.09}, "neighbours": {"Li": "5 Si at 2.61 to 2.67 Å, 2 Li at 3.02 Å and 4 Ce (2 at 3.47 and 2 at 3.50 Å)", "Ce": "9 Si at 3.09 to 3.34 Å, 5 Li (2 at 3.47, 2 at 3.50 and 1 at 3.81 Å) and 2 Ce at 3.88 Å", "Si1": "2 Si at 2.38 Å (109° apart), 3 Li (2 at 2.64 and 1 at 2.66 Å) and 4 Ce (2 at 3.12, 1 at 3.19 and 1 at 3.24 Å)", "Si2": "2 Si at 2.38 Å, 2 Li at 2.61 and 2.67 Å and 5 Ce (2 at 3.09, 2 at 3.16 and 1 at 3.34 Å)"}, "lowest_mixture_of_other_formulas": [{"formula": "CeSi2", "space_group": "I4_1/amd", "share_of_atoms": 0.417, "formation_energy_eV_per_atom": -0.676, "structure_is_from": "the Materials Project"}, {"formula": "Li2Ce2Si3", "space_group": "Cmcm", "share_of_atoms": 0.389, "formation_energy_eV_per_atom": -0.635, "structure_is_from": "the Materials Project"}, {"formula": "Li5Si2", "space_group": "R-3m", "share_of_atoms": 0.194, "formation_energy_eV_per_atom": -0.284, "structure_is_by_analogy": true}], "energy_above_that_mixture_meV_per_atom": -41}, "structure": {"cell": {"a": 7.781, "b": 3.877, "c": 10.629}, "sites": [["Li", "4c", 0.0045, 0.25, 0.109], ["Ce", "4c", 0.3632, 0.25, 0.8653], ["Si", "4c", 0.2707, 0.25, 0.5734], ["Si", "4c", 0.3336, 0.25, 0.1792]], "relaxed_in": "r²SCAN", "before_relaxation": {"source": "a calculated one from the Materials Project", "space_group": "Pnma", "cell": {"a": 7.758, "b": 3.889, "c": 10.562}, "sites": [["Li", "4c", 0.0047, 0.25, 0.1092], ["Ce", "4c", 0.3623, 0.25, 0.8661], ["Si", "4c", 0.2698, 0.25, 0.5732], ["Si", "4c", 0.3346, 0.25, 0.1792]]}}, "notes_on_the_results": {"notes": ["The relaxed crystal is itself among the listed phases, one from the Materials Project, and the Materials Project or the COD lists a sample in its space group."]}, "run_times": {"relaxation_and_ground_state": ["r²SCAN single point, 2 runs (16 atoms): 37 s (144 k-points, light settings) and 73 s (36 k-points, spin-polarised) on 4 vCPUs (AMD EPYC).", "r²SCAN single point, 15 runs (spin-polarised): from 46 s (16 atoms, 160 k-points, light settings) to 4.3 min (32 atoms, 150 k-points) on 16 vCPUs (AMD EPYC), summing to 26 min.", "r²SCAN relaxation, 3 runs (spin-polarised): from 2.9 min (16 atoms, 120 k-points, 5 steps) to 6.2 min (32 atoms, 72 k-points, 4 steps) on 16 vCPUs (AMD EPYC), summing to 12 min.", "r²SCAN single point with band energies (32 atoms, 150 k-points, bands at 144 k-points, spin-polarised): 11 min on 16 vCPUs (AMD EPYC).", "Together these used 13 vCPU-hours."]}}